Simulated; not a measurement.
{"formula": "Hf3N4", "space_group": "I-43d", "property": "orbital make-up of the electronic states", "method": {"name": "r²SCAN, with Löwdin's projections of the states", "program": "our DFT code", "known_error": "In our tests on 61 crystals, our DFT code and VASP agreed within 0.05 eV on a centre and 1 point on a share nine times in ten, but another choice of orbitals often changes a share by 10 to 60% of itself, and typically moves a centre by 0.1 eV, or by 0.3 for an early metal's d and 0.7 for a metal's p."}, "notes": ["Our DFT code projects the states on free atoms' orbitals, made orthogonal by Löwdin's method, and our own script averages over energy, so counts and shares are approximate.", "A shell's centre is the mean energy of the middle 80% of its filled states, over all its element's atoms, and its marks are the means around their 10% and 90% points. Its count includes its share of the bonds, so a formally empty shell has one too.", "What a shell has below the lowest energy that is counted, as in the 2s bands of N, O and F, is left out, so its count can be short.", "Energies are from the valence-band top, and states are counted down to −12 eV. A shell may have gaps between its marks, so its centre is a mean and needn't be a level. Weight in a distant band can pull a mark far out, and the centre too.", "The shares of the highest filled and the lowest empty state are means over any states that are degenerate with them. Those within 0.3 eV can differ, since a flatter band nearby can outweigh that state.", "The rest of the states lies in shells that aren't named, such as most elements' outer s, or in no orbital, as between the atoms. Most metals' empty p shells aren't projected on, so their neighbours' counts and shares take in part of that weight.", "These states are calculated without spin–orbit coupling, which would split Hf 5d.", "The remaining notes are on the crystal's structure and ground state.", "The measured crystal that matches it was made under high pressure, and may be only metastable at normal pressure.", "A real form can lie above another if it is made at high pressure or temperature. DFT can also misrank two forms, as r²SCAN puts rutile above anatase, and hcp Co above bcc.", "The gap in r²SCAN is typically 20 to 30% too narrow, by our tests.", "With spin–orbit coupling a gap in r²SCAN is usually too narrow, so it needn't be nearer the real one than the gap without."], "caution": "The crystal's structure or ground state is in some doubt; see the notes after the results.", "values": {"filled_shells": {"Hf 5d": {"electrons_per_atom": 2.0, "centre_eV": -3.78, "lower_mark_eV": -5.8, "upper_mark_eV": -1.7}, "N 2p": {"electrons_per_atom": 4.2, "centre_eV": -3.23, "lower_mark_eV": -5.6, "upper_mark_eV": -1.1}}, "shares_within_0.3_eV_of_the_valence_band_top_percent": {"N 2p": 94, "Hf 5d": 3, "the rest": 3}, "shares_within_0.3_eV_of_the_conduction_band_bottom_percent": {"Hf 5d": 89, "N 2p": 10, "the rest": 2}, "shares_of_the_highest_filled_state_percent": {"N 2p": 97, "the rest": 3}, "shares_of_the_lowest_empty_state_percent": {"Hf 5d": 92, "N 2p": 7, "the rest": 1}}, "structure": {"cell": {"a": 6.707}, "sites": [["Hf", "12a", 0.375, 0, 0.25], ["N", "16c", 0.065, 0.065, 0.065]], "relaxed_in": "r²SCAN", "starting_structure": "a measured one from the Crystallography Open Database"}, "ground_state": {"method": "r²SCAN", "program": "our DFT code", "energy_above_hull_meV_per_atom": 87, "magnetic_order": "none"}, "notes_on_the_results": {"notes": ["The remaining notes are on the crystal's structure and ground state.", "The crystal lies 87 meV per atom above another structure of this formula, one from OQMD in space group C2/m."]}, "run_times": {"this_property": ["Our DFT code, r²SCAN single point with density of states (14 atoms, 6×6×6 k-mesh, 12×12×12 k-mesh for the density of states): 19 s on 16 vCPUs (Intel Xeon)."]}}